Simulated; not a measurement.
{"formula": "Ni2RhIr", "space_group": "I-4m2", "property": "Bader charges", "method": {"name": "r²SCAN, with Bader's analysis of the density", "program": "our DFT code", "known_error": "In our tests on over 100 crystals, our DFT code's and VASP's mean charges of an element differed by 0.01 e in the median, and by about 0.3 e at most, in perchlorates, where our DFT code's match a calculation with all the electrons."}, "notes": ["A Bader charge is not an oxidation state: in a salt it's usually smaller, and in an alloy it also counts how the atoms share the space.", "Our own script averages the atoms' charges, and gives any maximum of the density on a bond between two like atoms of a non-metal or metalloid to those atoms.", "Electrons between the atoms, as in an electride, count as an atom's unless the density has a maximum there.", "The values leave out spin–orbit coupling."], "caution": "The crystal's structure or ground state is in some doubt; see the notes after the results.", "structure": {"cell": {"a": 3.627, "c": 7.465}, "sites": [["Ni", "2a", 0, 0, 0], ["Ni", "2c", 0, 0.5, 0.25], ["Rh", "2b", 0, 0, 0.5], ["Ir", "2d", 0, 0.5, 0.75]], "relaxed_in": "r²SCAN", "starting_structure": "a calculated one from the Alexandria database"}, "values": {"mean_charges_e": {"Ni": 0.21, "Rh": -0.08, "Ir": -0.34}, "mean_basin_volumes_Å3": {"Ni": 9.9, "Rh": 13.6, "Ir": 15.7}}, "ground_state": {"method": "r²SCAN", "program": "our DFT code", "energy_above_hull_meV_per_atom": 24, "magnetic_order": "antiferromagnetic", "kind_of_order_is_decided_in_this_method": false}, "notes_on_the_results": {"notes": ["The remaining notes are on the crystal's structure and ground state.", "The magnetic order is undecided, since the lowest states are too close to rank with confidence. DFT often gives a metal weak moments that the real one lacks, so this one's may not be real."]}, "run_times": {"this_property": ["Our DFT code, r²SCAN single point with Bader charges (8 atoms, 2,400 k-points, spin-polarised): 2.0 min on 16 vCPUs (AMD EPYC)."]}}